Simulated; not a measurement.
{"formula": "Sr2CuTeO6", "space_group": "I4/m", "property": "magnetic ground state among collinear orders", "method": {"name": "r²SCAN", "program": "dft", "known_error": "On insulators without a U in our tests, it told rightly whether a magnet has a net moment or is an antiferromagnet in 124 of 135, missed measured ordered moments by 0.4 μB on average, and gave an order to 9 of 22 that really have none."}, "notes": ["The moments are spins alone, and a site's is that within a sphere whose radius is about 0.4 of its atom's shortest bond.", "A label such as O2 counts that element's sites, in the structure's order.", "The values with spin–orbit coupling rest on a further run, with no atom moved and the spins started along c. All the others leave it out."], "caution": "Some of these results are doubtful; see the notes after them.", "values": {"magnetic_order": "antiferromagnetic", "kind_of_order_is_decided_in_this_method": true, "net_moment_μB_per_formula_unit": 0.0, "site_moments_μB": {"Cu": [0.68, -0.68], "O2": [0.04, -0.04]}, "with_spin_orbit": {"sizes_of_spin_moments_μB": {"Cu": 0.67}}, "without_it_on_the_same_k_points": {"sizes_of_spin_moments_μB": {"Cu": 0.68}}, "list_of_orders": [{"order": "the ground state's order (spins opposed in all of the Cu–Cu pairs at 5.42 Å and half at 5.74 Å)", "energy_meV_per_magnetic_atom": -1.7}, {"order": "spins opposed in half of the Cu–Cu pairs at 5.42 Å and half at 5.74 Å", "energy_meV_per_magnetic_atom": -0.3}, {"order": "parallel spins", "energy_meV_per_magnetic_atom": 0}, {"order": "spins opposed in half of the Cu–Cu pairs at 5.42 Å and 3/4 at 5.74 Å", "energy_meV_per_magnetic_atom": 3.0}]}, "structure": {"cell": {"a": 5.418, "c": 8.555}, "sites": [["Sr", "4d", 0, 0.5, 0.25], ["Cu", "2a", 0, 0, 0], ["Te", "2b", 0, 0, 0.5], ["O", "4e", 0, 0, 0.2759], ["O", "8h", 0.2013, 0.3035, 0]], "relaxed_in": "r²SCAN", "starting_structure": "a measured one from the Crystallography Open Database"}, "measured": ["The measured magnetic order is antiferromagnetic, in a Néel pattern, by neutron diffraction, at low temperature (quoted by Babkevich et al., arXiv:1605.09714, 2016).", "The measured ordered moment of its Cu atoms is 0.69 μB, at 1.5 K, by neutron diffraction (quoted by Babkevich et al., arXiv:1605.09714, 2016).", "A real order can be non-collinear, or repeat over a longer distance than any of the few arrangements that are calculated.", "An ordered moment that is measured by neutrons includes the orbital part, and in an antiferromagnet is lowered by zero-point fluctuations of the spins, while a calculated one is the spin within a sphere."], "ground_state": {"method": "r²SCAN", "program": "dft", "energy_above_hull_meV_per_atom": 0}, "notes_on_the_results": {"notes": ["By their coarse meshes of k-points, the list's energies can be several meV off.", "Spins are opposed in all of the Cu–Cu pairs at 5.42 Å and in half at 5.74 Å. The spins form alternating (110) layers, 3.8 Å apart.", "This is the lowest state found from six collinear starts. The list's distances and energies, per Cu, are from rougher runs with fewer k-points, on the structure relaxed from parallel spins. With the full k-points, and relaxed only where that promised a gain, this state lies 1.6 meV per Cu below parallel spins. The list leaves out further states, from +9.6 up.", "Without a U, the gap in r²SCAN of a compound with moments on an open d shell can be several times too narrow."]}}